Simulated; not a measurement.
{"formula": "La3Te2S", "space_group": "P-3m1", "property": "phonon-limited electrical resistivity", "method": {"name": "Harmonic phonons and their coupling to the electrons by linear response in PBEsol, with spin–orbit coupling, and then the Boltzmann equation, whose result our own script scales to the converged plasma energy", "program": "dft", "known_error": "In our tests on 16 heavy metals it gave 0.6 to 1.3 times the measured resistivities, and typically 0.85 times."}, "notes": ["Te and S are ordered here on sites with like surroundings, over which a real sample may mix them at random. The resistivity is the ordered model's. Scattering by disorder is left out, and can far outweigh the phonons', so the disordered alloy's may be many times higher.", "The mesh of phonons stands for a supercell 11 Å wide. The electrons' smearing of 0.4 eV, with which the phonons were calculated, can hide a weak charge-density wave. For the sums over the Fermi surface, the phonons and their coupling were interpolated onto a much denser mesh.", "The resistivity that is given without an axis is the inverse of the conductivity's mean over directions, the mean free path is a mean too, and the plasma energy a root mean square.", "In our tests on 19 superconductors, which were without spin–orbit coupling, λ in PBEsol missed the value inferred from experiment by a factor of 1.4 on average.", "It's in PBEsol since we don't run r²SCAN's linear response with spin–orbit coupling."], "caution": "Some of these results are doubtful; see the notes after them.", "values": {"resistivity_300K_microohm_cm": 35, "resistivity_by_axis_300K_microohm_cm": {"a": 37, "c": 31}, "resistivity_rise_300K_percent_per_K": 0.35, "resistivity_77K_microohm_cm": 7.0, "resistivity_of_8nm_wire_along_best_of_three_axes_300K_microohm_cm": 51, "current_weighted_mean_free_path_300K_nm": 5.4, "drude_lifetime_300K_fs": 9.9, "electronic_thermal_conductivity_by_wiedemann_franz_300K_W_per_m_K": 21, "plasma_energy_eV": 3.8, "plasma_energy_by_axis_eV": {"a": 3.7, "c": 4.0}, "root_mean_square_fermi_speed_1e6_m_per_s": 0.48, "states_of_both_spins_at_fermi_level_per_eV_per_atom": 0.69, "electron_phonon_coupling_lambda": 0.37, "transport_electron_phonon_coupling": 0.42, "phonon_energy_below_which_half_of_the_transport_coupling_lies_meV": 11, "phonon_energy_below_which_half_of_the_resistivity_at_77K_lies_meV": 10}, "structure": {"cell": {"a": 4.377, "c": 11.103}, "sites": [["La", "1a", 0, 0, 0], ["La", "2d", "1/3", "2/3", 0.3611], ["Te", "2d", "1/3", "2/3", 0.821], ["S", "1b", 0, 0, 0.5]], "relaxed_in": "r²SCAN+rVV10", "starting_structure": "a calculated one from the Open Quantum Materials Database"}, "ground_state": {"method": "r²SCAN+rVV10", "program": "dft", "energy_above_hull_meV_per_atom": 22, "magnetic_order": "none"}, "notes_on_the_results": {"notes": ["The values aren't for the structure given, but for the one to which it relaxes again in PBEsol without dispersion forces or spin–orbit coupling, where its volume is 3.3% smaller.", "In μΩ cm, the resistivity is 1207 times the transport coupling, λ_tr, over the square of the plasma energy in eV, times 0.98 for how fully 300 K excites the phonons, and times 1.00 for the rest: the current favours the states that scatter least, and the bands change within kT of the Fermi level. The rise with temperature and the value at 77 K are by Ziman's formula, which at 77 K lay 10 to 80% above the full Boltzmann equation in our tests.", "The wire is a square one along c, the best of three directions at right angles, whose walls scatter every electron diffusely. Wires in other directions may differ: in our two tests on cubic metals, they gave up to 7% more in NiAl, and about twice as much in ReO₃.", "The mean free path isn't scaled to the converged plasma energy, and its convergence with the mesh for the Fermi surface wasn't checked. With an eighth of the points on the mesh for the Fermi surface, the resistivity comes out within 1%, and the wire's differs by under 1%. The full mesh's density of states is within 3% of the converged one. The phonons' own mesh wasn't refined. The phonons were calculated directly at none of the wavevectors that would double the primitive cell, so an instability there could be missed."]}, "run_times": {"this_property": ["PBEsol single point, 2 runs (6 atoms): 6 s (54 k-points) and 14 s (576 k-points) on 4 vCPUs (Intel Xeon).", "PBEsol relaxation (6 atoms, 243 k-points, 5 steps): 14 s on 4 vCPUs (Intel Xeon).", "PBEsol+SOC DFPT electron–phonon coupling with its ground state, Boltzmann resistivity and Eliashberg equations (6 atoms, 243 k-points, 9-point q-mesh, 4,608-point fine k- and q-mesh): 90 min on 60 vCPUs (Intel Xeon).", "Together these used 90 vCPU-hours."]}}